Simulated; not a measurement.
{"formula": "C7H6ClNO", "space_group": "P2_1/c", "property": "refractive index and optical absorption", "method": {"name": "r²SCAN+rVV10 by independent particles, moved to HSE06's gap, without excitons, local fields, phonons or spin–orbit coupling", "program": "dft", "known_error": "In our tests on three crystals of molecules or rare-gas atoms the refractive index was 6 to 9% too high, partly because their relaxed cells are denser than the measured ones."}, "notes": ["Local fields, which are strong in a molecule or a molecular ion, would lower the index most along its bonds, and can halve the birefringence, though they hardly changed a carbonate's.", "The onsets rest on HSE06's gap, which is too narrow in such crystals, and leave out excitons, which lower a real edge and so take back much of that error, or reverse it. In our two tests, that gap lay 0.3 and 0.4 eV above the measured edge of absorption.", "Coordinates of k are in the reciprocal axes of the conventional cell.", "The remaining notes are on the crystal's structure and ground state.", "In a crystal of molecules, the gap in r²SCAN+rVV10 was typically 35 to 45% narrower than by G₀W₀ in our tests."], "values": {"refractive_index_at_long_wavelengths": 1.86, "electronic_permittivity": 3.44, "refractive_index_at_589_nm": 1.93, "refractive_index_at_589_nm_by_polarisation": {"at 23° from a": 1.62, "along b": 1.91, "at 26° from c": 2.21}, "birefringence_at_long_wavelengths": 0.487, "birefringence_at_589_nm": 0.59, "abbe_number": 14, "onset_of_direct_absorption_at_1_per_μm_eV": 3.99, "onset_above_band_gap_eV": 0.01, "onset_of_direct_absorption_at_10_per_μm_eV": 4.0, "direct_absorption_at_589_nm_per_μm": 0, "efficiency_of_an_ideal_solar_cell_0.5_μm_thick_by_direct_absorption_percent": 0.0}, "structure": {"cell": {"a": 3.761, "b": 13.737, "c": 12.707, "beta": 92.97}, "sites": [["C", "4e", 0.0365, 0.034, 0.2558], ["C", "4e", 0.0305, 0.6334, 0.4078], ["C", "4e", 0.0942, 0.1211, 0.2016], ["C", "4e", 0.142, 0.0236, 0.361], ["C", "4e", 0.2748, 0.1956, 0.2576], ["C", "4e", 0.3104, 0.1002, 0.4153], ["C", "4e", 0.3797, 0.1865, 0.3635], ["H", "4e", 0.0614, 0.195, 0.0472], ["H", "4e", 0.0899, 0.0261, 0.7865], ["H", "4e", 0.0929, 0.5446, 0.9006], ["H", "4e", 0.3941, 0.0925, 0.4977], ["H", "4e", 0.5164, 0.2465, 0.4032], ["H", "4e", 0.5038, 0.5396, 0.5749], ["O", "4e", 0.3397, 0.5938, 0.5553], ["N", "4e", 0.25, 0.5724, 0.451], ["Cl", "4e", 0.3836, 0.1963, 0.6952]], "relaxed_in": "r²SCAN+rVV10", "starting_structure": "a measured one from the Crystallography Open Database"}, "ground_state": {"method": "r²SCAN+rVV10", "program": "dft", "energy_above_hull_meV_per_atom": 399, "magnetic_order": "none"}, "notes_on_the_results": {"notes": ["Every transition is moved up by 0.81 eV, which makes the least direct gap 3.99 eV, as in HSE06. That is also its band gap.", "The transition across r²SCAN+rVV10's least direct gap, at a point near k = (0.03, 0, −0.08), is weak: its Kane energy 2|p|²/m is 0.99 eV, as a mean over polarisations. Several states lie at each end, and the Kane energy is summed over those at one end. The first transition at that point whose mean Kane energy is 1 eV or more lies 0.09 eV higher. But absorption is strong just above that gap, so the transition across the least direct gap doesn't describe the edge.", "The polarisations' onsets lie close together: their spread, from where one reaches 1 per μm to where all do, is 0.07 eV.", "Up to 11 eV, the mean ε₂, smoothed by 0.1 eV, has 5 peaks, of which the lowest in energy and the most prominent are 5.5 at 4.2 eV, 3.2 at 5.4 eV, 5.2 at 5.9 eV and 3.2 at 7.0 eV.", "The remaining notes are on the crystal's structure and ground state.", "Its volume ends 8% smaller than in the measured structure from which it began. The calculation leaves out thermal and zero-point expansion."]}, "run_times": {"this_property": ["HSE06 single point with band energies (64 atoms, 10 k-points, bands at 8 k-points): 21 s on 32 vCPUs (AMD EPYC).", "r²SCAN+rVV10 single point with independent-particle optics (64 atoms, 28 k-points, 14-point k-mesh for the optics, 261 bands, k·p interpolation between the k-points): 35 s on 16 vCPUs (AMD EPYC).", "r²SCAN+rVV10 single point with independent-particle optics (64 atoms, 28 k-points, 1 k-point for the optics, 90 empty bands): 31 s on 16 vCPUs (AMD EPYC).", "Together these used 29 vCPU-minutes."]}}